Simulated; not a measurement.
{"formula": "Cu6ZnIn", "space_group": "Pmm2", "property": "optical response and colour of a metal", "method": {"name": "r²SCAN", "program": "dft", "known_error": "In our tests on 21 metals, its reflectance near 633 nm missed the measured one by 4 percentage points in the median, but by 19 to 28 in copper, TiN and AuAl₂, and in an earlier test by 38 in VN."}, "notes": ["The spectrum is that of independent particles, without local fields or spin–orbit coupling. The free electrons' damping isn't calculated, but taken as 0.1 eV. The transitions between bands are smeared by 0.1 eV, and their lifetimes, which would smooth peaks and dips, are left out.", "A reflectance is a flat surface's at normal incidence, and the colour is that of its mirror reflection in daylight. They and ε are means over polarisations. The film is free-standing and has that mean ε, and the sunlight is AM1.5G. The sphere is far smaller than the wavelength, and a value for a range is a mean over photon energy. The dip is the lowest clear local minimum from 390 to 750 nm, and its place is only rough.", "r²SCAN puts the filled d bands of Cu too high, so any transitions from them begin too low, in a true metal by some tenths of an eV.", "The lowest plasmon is taken as the first energy at which ε₁ rises through zero with an ε₂ under 2, or under 5 if that zero is sharp. The strongest peak of energy loss can lie far higher. Over 8 eV ε₁ often grazes zero, so the plasmon can be many eV wide, and another zero could have counted. Its energy hasn't been tested against measurement."], "values": {"unscreened_plasma_energy_of_free_electrons_eV": 8.39, "least_unscreened_plasma_energy_over_polarisations_eV": 7.86, "polarisation_of_plasmon_and_onset": "along a", "lowest_plasmon_eV": 12.14, "interband_onset_eV": null, "reflectance_percent": {"450 nm": 51, "550 nm": 79, "633 nm": 90, "650 nm": 90}, "permittivity_at_633_nm": {"ε1": -18, "ε2": 5.3}, "dip_in_reflectance": {"wavelength_nm": 390, "reflectance_percent": 39}, "interband_ε2": {"0.5 eV": 17, "0.75 eV": 25, "1 eV": 27, "1.25 eV": 17, "1.5 eV": 12, "2 eV": 4.0, "3 eV": 6.2, "5 eV": 6.2}, "plasmonic_quality_−ε1/ε2_at_633_nm": 3.5, "colour_CIELAB": {"L*": 91, "a*": 2, "b*": 23, "C*": 24}, "sunlight_absorbed_by_an_opaque_piece_percent": 19, "daylight_through_a_10_nm_film_percent": 48, "width_of_hyperbolic_range_eV": 0.0, "absorption_of_a_small_sphere_in_water_um2_per_um3": {"400 to 700 nm": 29, "700 to 1350 nm": 1.4}, "mean_interband_ε2_from_800_to_2500_nm": 20}, "structure": {"cell": {"a": 4.272, "b": 5.356, "c": 4.498}, "sites": [["Cu", "1a", 0, 0, 0], ["Cu", "1d", 0.5, 0.5, 0.3734], ["Cu", "2g", 0, 0.2644, 0.5347], ["Cu", "2h", 0.5, 0.2642, 0.8698], ["Zn", "1b", 0, 0.5, 0.0339], ["In", "1c", 0.5, 0, 0.3701]], "relaxed_in": "r²SCAN", "starting_structure": "a calculated one from the Alexandria database"}, "ground_state": {"method": "r²SCAN", "program": "dft", "energy_above_hull_meV_per_atom": 28, "magnetic_order": "none"}, "notes_on_the_results": {"notes": ["The free electrons' plasma energy is 8.39 eV (9.3 along a, 7.9 along b and 8.0 along c). The plasmon is given for light polarised along a, where the crystal conducts best. With the transitions between bands, the lowest plasmon lies at 12.14 eV, where that polarisation's ε₁ rises through zero and ε₂, with the free electrons' part, is 1.3.", "Up to 8 eV, the mean ε₂ of the transitions between bands has local peaks of 27 at 0.9 eV and 9.4 at 3.6 eV. For light polarised along a, the ε₂ of the transitions between bands is already over 1 at 0.3 eV, the lowest energy that is looked at, so no onset is given. But it falls under 1 higher up. Counting only energies below 5 eV, it stays there longest from 1.18 eV, and that stretch ends at 2.11 eV. A clear window, in which it stays under 1 just above the plasmon, is looked for only where the plasmon lies under 5 eV.", "At 633 nm, depending on the polarisation, it reflects 94% along a, 89% along b and 86% along c, a contrast of 8 points.", "Between 0.5 and 5 eV, a small sphere of it in water absorbs with its most prominent peak at 2.96 eV, where its cross-section for each volume is 48 μm² per μm³ and ε is −4.0 + 5.3i for the polarisation that absorbs most. By 5 eV that cross-section has risen further, to 85. The sphere's plasmon needs ε₁ near −3.5 and a small ε₂.", "From 3.06 eV to 3.39 eV, ε₁ is negative for one polarisation and positive for another. But to count as hyperbolic it has to be larger in size than ε₂ in both, and no such range is 0.05 eV wide. Within that stretch it comes nearest at 3.19 eV, where ε is −0.82 + 9.4i along a, 1.7 + 7.8i along b and −1.3 + 5.9i along c."]}, "run_times": {"this_property": ["r²SCAN single point with independent-particle optics (8 atoms, 588 k-points, 294-point k-mesh for the optics, 106 bands, k·p interpolation between the k-points): 2.2 min on 4 vCPUs (AMD EPYC)."]}}